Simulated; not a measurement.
{"formula": "VCl3", "space_group": "P-1", "property": "relaxed structure and ground state", "method": {"name": "r²SCAN+U+rVV10 (U = 1 eV on V)", "program": "dft", "in_general": "The crystal is relaxed with density functional theory in a plane-wave PAW code, using r²SCAN+U+rVV10, with spin. That is r²SCAN, a meta-GGA functional, with the nonlocal rVV10 term for dispersion forces and Dudarev's U of 1.4 eV on Ti, 1 eV on V, 1 eV on Cr, 1.7 eV on Mn, 2.5 eV on Fe, 2.3 eV on Co, 2.4 eV on Ni, 2.7 eV on Mo and 3 eV on W. DFT starts from a learned potential's guess (PET-MAD or PET-OMat) where that lies near the starting structure, and from the starting structure too where the guess goes far. A few collinear magnetic orders are tried wherever a moment survives, and the relaxation keeps the starting symmetry unless such an order, or an order of the orbitals, lowers it. All this is at 0 K, for perfectly ordered crystals, without zero-point energy or spin–orbit coupling. Each U acts on the metal's d orbitals, made orthogonal to its neighbours' orbitals. Shinagawa et al. fitted the values to oxides' enthalpies and cathodes' voltages (2026, arXiv:2611.35542), and we refitted V's and Fe's to measured enthalpies, since theirs act on other orbitals and are too strong on these. With a U the d electrons can settle in several states. So where a magnetic ion's electrons have a choice of orbitals, or a magnet has little or no gap, the DFT code searches for the lowest state within the cell. Where its orbitals have less symmetry than the crystal, the atoms are free to follow. Bonding puts some charge into orbitals that are formally empty, most often under 0.4 of an electron for each orbital and spin, but up to about 0.75 in those that point at the anions around trivalent or tetravalent Mn or Ni. So a d shell's printed occupations add up to more than its ion's count, by about 0.3 for a divalent ion in an oxide, 1 for a trivalent one, 2 for a tetravalent one, and 2 to 4.5 where it is formally empty.", "caveats": ["The reference energies of O₂, F₂, Cl₂ and each metal with a U, and most values of U, were fitted to measured formation enthalpies, which may have included this crystal's."]}, "structure": {"cell": {"a": 6.045, "b": 6.046, "c": 6.729, "alpha": 64.07, "beta": 63.37, "gamma": 61.17}, "sites": [["V", "2i", 0.1708, 0.171, 0.0005], ["Cl", "2i", 0.0661, 0.4189, 0.2364], ["Cl", "2i", 0.2229, 0.9326, 0.7671], ["Cl", "2i", 0.4251, 0.7763, 0.2366]], "relaxed_in": "r²SCAN+U+rVV10 (U = 1 eV on V)", "starting_structure": "a measured one from the Crystallography Open Database", "before_relaxation": {"space_group": "R-3", "cell": {"a": 6.012, "c": 17.34}, "sites": [["V", "6c", 0, 0, 0.1667], ["Cl", "18f", 0, 0.3333, 0.422]]}}, "values": {"volume_Å3_per_atom": 23.1, "density_g_per_cm3": 2.83, "formation_energy_eV_per_atom": -1.499, "band_gap_eV": 1.45, "least_direct_gap_eV": 1.47, "magnetic_order": "antiferromagnetic", "net_spin_moment_μB_per_formula_unit": 0.0, "largest_atomic_spin_moment_μB": 1.75}, "measured": ["Measured at an unlisted temperature, in space group R-3: a = 6.012 Å and c = 17.340 Å (Klemm and Krose, Zeitschrift für anorganische und allgemeine Chemie 253, 218, 1947; COD 1536707). Cells that old were often given in kX units, and so may be 0.2% too short. The relaxed volume is 2.1% larger. The relaxed crystal is less symmetric than the measured one: its cell's shape differs by strains of up to 1.8%, and its atoms are displaced by up to 0.15 Å."], "notes_on_the_results": {"notes": ["Relaxed VCl₃: space group P-1, 8 atoms in the primitive cell, 23.10 Å³ per atom, 2.83 g/cm³", "The crystal began in space group R-3 with 8 atoms in the primitive cell, and lost some of that symmetry.", "Neighbours: V has 6 Cl (2 at 2.33, 2 at 2.40 and 2 at 2.43 Å) [VCl₆ octahedron, angles 84 to 96°]. Cl1 has 2 V at 2.33 and 2.43 Å (94° apart). Cl2 has 2 V at 2.40 Å (96° apart). Cl3 has 2 V at 2.33 and 2.43 Å (94° apart). The shortest V–V distance is 3.49 Å.", "The strongest bonds, judged by their lengths, form layers, and the shortest contact between those is Cl–Cl at 3.61 Å.", "DFT ends in this structure both from the starting structure and from a learned potential's guess.", "Formation energy: −1.499 eV per atom, from V's fitted energy and Cl₂'s fitted energy.", "Magnetism: antiferromagnetic, with no net moment. Spins are parallel out to 3.49 Å, and opposed in all of the V–V pairs at 3.56 Å. The spins form (111) layers 1.6 to 3.4 Å apart, two up and two down. The moments within atomic spheres, whose radii are about 0.4 of each atom's shortest bond and so grow with it, are V ±1.75 μB.", "This is the lowest state found from 17 collinear starts. On the structure relaxed from parallel spins, rougher runs with fewer k-points give the states these energies in meV per V, by the share of V–V pairs that are opposed: this order (none at 3.49 Å, all at 3.55 Å and none at 5.78 Å), −1.7; none at 3.49 Å, all at 3.55 Å and all at 5.78 Å, −1.6; parallel, 0; none at 3.49 Å, none at 3.55 Å and all at 5.78 Å, +0.3; all at 3.49 Å, all at 3.55 Å and all at 5.78 Å, +12.2. With each relaxed and with the full k-points, this state lies 2.0 meV per V below parallel spins. The list leaves out further states, from +5.0 up.", "Occupations of the d shells' natural orbitals, out of 1 for each spin, with U = 1 eV on V: V, majority 0.99 × 2, 0.34, 0.25, 0.16 and minority 0.25, 0.21, 0.10, 0.06 × 2.", "These electrons may settle in several states, and this is the lowest that a search found in this cell. Their orbitals have less symmetry than the starting structure, and the atoms were free to follow. A run that starts from free atoms' orbitals, with high parallel spins, ends instead in another insulating state. That lies 57 meV per atom above the lowest state that a search of the orbitals finds, with both on a starting guess that a learned potential had relaxed and DFT hadn't.", "Band gap (r²SCAN+U+rVV10): 1.45 eV, indirect. The least direct gap is 1.47 eV. That is in the zone of the magnetic cell, which is twice as large as the crystal's primitive cell and folds its bands."]}, "run_times": {"this_calculation": ["r²SCAN+U+rVV10 single point (8 atoms, 4×4×4 k-mesh, spin-polarised): 29 s on 4 vCPUs (Intel Xeon).", "r²SCAN+U+rVV10 search for the lowest filling of the orbitals, 4 runs (spin-polarised, light settings): from 29 s (8 atoms, 16 k-points) to 2.5 min (8 atoms, 3×3×3 k-mesh) on 4 vCPUs (Intel Xeon), summing to 7.4 min.", "r²SCAN+U+rVV10 single point, 15 runs (8 atoms): from 8 s (4×4×4 k-mesh, spin-polarised) to 55 s (60 k-points, spin-polarised) on 4 vCPUs (Intel Xeon), summing to 6.2 min.", "r²SCAN+U+rVV10 single point, 16 runs (16 atoms, spin-polarised, light settings): from 4 s (18 k-points) to 13 s (24 k-points) on 16 vCPUs, summing to 2.5 min.", "r²SCAN+U+rVV10 relaxation, 7 runs (spin-polarised): from 5 s (8 atoms, 50 k-points, 4 steps) to 76 s (8 atoms, 4×4×4 k-mesh, 18 steps) on 16 vCPUs, summing to 3.9 min.", "r²SCAN+U+rVV10 single point with band energies, 2 runs (16 atoms, 108 k-points, spin-polarised): 22 s (bands at 76 k-points) and 26 s (bands at 77 k-points) on 16 vCPUs (Intel Xeon).", "Together these used 2.9 vCPU-hours."]}}